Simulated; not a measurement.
{"formula": "HfB2", "space_group": "P6/mmm", "property": "relaxed structure and ground state", "method": {"name": "r²SCAN", "program": "dft", "spin_orbit_shift_from": {"band gap": "r²SCAN+SOC", "formation energy": "r²SCAN+SOC"}, "in_general": "The crystal is relaxed with density functional theory in a plane-wave PAW code, using r²SCAN, a meta-GGA functional, with spin. DFT starts from a learned potential's guess (PET-MAD or PET-OMat) where that lies near the starting structure, and from the starting structure too where the guess goes far. A few collinear magnetic orders are tried wherever a moment survives, and the relaxation keeps the starting symmetry unless such an order lowers it. All this is at 0 K, for perfectly ordered crystals, without zero-point energy, spin–orbit coupling, a Hubbard U or long-range dispersion forces.", "caveats": ["In tests, the formation energies of hafnium's oxides and nitrides differed by up to 0.07 eV per atom between programs that used the same functional."]}, "values": {"volume_Å3_per_atom": 9.88, "density_g_per_cm3": 11.21, "formation_energy_eV_per_atom": -1.07, "cohesive_energy_eV_per_atom": 7.32, "band_gap_eV": 0.0, "formation_energy_with_spin_orbit_eV_per_atom": -1.07, "band_gap_with_spin_orbit_eV": 0.0, "magnetic_order": "none"}, "structure": {"cell": {"a": 3.136, "c": 3.479}, "sites": [["Hf", "1a", 0, 0, 0], ["B", "2d", "1/3", "2/3", 0.5]], "relaxed_in": "r²SCAN", "starting_structure": "a measured one from the Crystallography Open Database", "before_relaxation": {"space_group": "P6/mmm", "cell": {"a": 3.14, "c": 3.48}, "sites": [["Hf", "1a", 0, 0, 0], ["B", "2d", "1/3", "2/3", 0.5]]}}, "measured": ["Measured at an unlisted temperature: a = 3.140 Å and c = 3.480 Å (Holleck, Journal of Nuclear Materials, 1967; COD 1510711). The relaxed volume is 0.3% smaller."], "notes_on_the_results": {"notes": ["Relaxed HfB₂: space group P6/mmm, 3 atoms in the primitive cell, 9.88 Å³ per atom, 11.21 g/cm³", "Neighbours: Hf has 12 B at 2.51 Å and 8 Hf (6 at 3.14 and 2 at 3.48 Å). B has 3 B at 1.81 Å and 6 Hf at 2.51 Å.", "Formation energy: −1.070 eV per atom, from hcp Hf (space group P6_3/mmc) and α-rhombohedral B (space group R-3m).", "Magnetism: no moments. No lower state came from starting with parallel spins.", "Band gap (r²SCAN): none, so it is a metal. Its electrons could fill whole bands, but these overlap the next by at least 1.33 eV. The density of states at the Fermi level, averaged over about 0.1 eV, is 0.09 per eV per atom.", "In r²SCAN it is a metal with spin–orbit coupling and without it. The coupling hardly changes the density of states at the Fermi level.", "In r²SCAN the coupling hardly changes the formation energy."]}, "run_times": {"this_calculation": ["r²SCAN single point, 4 runs (3 atoms): from 1 s (1,210 k-points, light settings) to 5 s (1,210 k-points, spin-polarised, light settings) on 4 vCPUs, summing to 13 s.", "r²SCAN relaxation, 2 runs (3 atoms, 5 steps): 7 s (1,584 k-points) and 21 s (8,379 k-points) on 4 vCPUs (AMD EPYC).", "r²SCAN single point with band energies (3 atoms, 1,617 k-points, bands at 500 k-points): 4 s on 4 vCPUs (AMD EPYC).", "r²SCAN single point with density of states (3 atoms, 5,508 k-points): 5 s on 4 vCPUs (AMD EPYC 9R45).", "r²SCAN+SOC single point with density of states (3 atoms, 5,508 k-points): 10 s on 16 vCPUs (AMD EPYC).", "Together these used 6.0 vCPU-minutes."]}}